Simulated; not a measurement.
{"formula": "La2Ag3AuGa4", "space_group": "P-4m2", "property": "Mössbauer parameters", "of": {"nucleus": "197Au"}, "method": {"name": "r²SCAN", "program": "dft", "known_error": "Those of linear gold(I) were 11 to 38% too small, and those of square-planar gold(III) up to 1.9 mm/s off, most of all where the measured one is near zero."}, "notes": ["Spin–orbit coupling is left out, which can move the gradients at and beside Au. In our tests it moved some heavy elements' by next to nothing, and Bi's in Bi₂Se₃ by over half.", "The line was fitted to shifts from −1.47 to +2.45 mm/s, so one outside that range may be further off."], "structure": {"cell": {"a": 4.45, "c": 10.645}, "sites": [["La", "2g", 0, 0.5, 0.2495], ["Ag", "1a", 0, 0, 0], ["Ag", "2g", 0, 0.5, 0.6305], ["Au", "1b", 0.5, 0.5, 0], ["Ga", "1c", 0.5, 0.5, 0.5], ["Ga", "1d", 0, 0, 0.5], ["Ga", "2g", 0, 0.5, 0.8691]], "relaxed_in": "r²SCAN", "starting_structure": "a calculated one from the Alexandria database"}, "values": {"sites": {"Au": {"isomer_shift_mm_per_s": null, "quadrupole_splitting_mm_per_s": -0.55, "Vzz_1e21_V_per_m2": -5.18, "asymmetry": 0, "Vzz_axis": "along c"}}}, "ground_state": {"method": "r²SCAN", "program": "dft", "energy_above_hull_meV_per_atom": 68, "magnetic_order": "none"}, "notes_on_the_results": {"notes": ["The parameters are for atoms at rest. Velocities are for the γ ray of 77.3 keV. The splitting has the sign of eQVzz, for the ground level's tabulated quadrupole moment Q of +547 mb (Stone, IAEA, INDC(NDS)-0833, 2021).", "At Au the isomer shift comes out as +3.49 mm/s.", "By Löwdin's projections in the DFT code, Au's d orbitals hold 9.58 electrons, and dxy + dx²−y² − (dxz + dyz)/2 − dz² is +0.02, with z along the axis of Vzz. These counts move charge from anions to cations, so they compare only between sites with like neighbours, and to about 0.03 electron. A positive imbalance makes Vzz more positive, but uneven p orbitals, which aren't counted, often outweigh it.", "The isomer shift is against a source in Pt, from the density at the nucleus by a straight line that is fitted to the measured shifts of 12 sites. It misses those by nearly a fifth of their range, so the shift isn't given as a value."]}, "run_times": {"this_property": ["r²SCAN single point with electric field gradients (10 atoms, 1,960 k-points): 3.9 min on 4 vCPUs (Intel Xeon).", "r²SCAN single point with electric field gradients on a coarser k-mesh as a check (10 atoms, 864 k-points): 62 s on 4 vCPUs (Intel Xeon).", "r²SCAN single point (10 atoms, 432 k-points): 93 s on 4 vCPUs (Intel Xeon).", "Together these used 26 vCPU-minutes."]}}